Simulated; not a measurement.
{"formula": "Rb4Hg2O", "space_group": "C2/m", "property": "orbital make-up of the electronic states", "method": {"name": "r²SCAN, with Löwdin's projections of the states", "program": "our DFT code", "known_error": "In our tests on 61 crystals, our DFT code and VASP agreed within 0.05 eV on a centre and 1 point on a share nine times in ten, but another choice of orbitals often changes a share by 10 to 60% of itself, and typically moves a centre by 0.1 eV, or by 0.3 for an early metal's d and 0.7 for a metal's p."}, "notes": ["Our DFT code projects the states on free atoms' orbitals, made orthogonal by Löwdin's method, and our own script averages over energy, so counts and shares are approximate.", "A shell's centre is the mean energy of the middle 80% of its filled states, over all its element's atoms, and its marks are the means around their 10% and 90% points. Its count includes its share of the bonds, so a formally empty shell has one too.", "What a shell has below the lowest energy that is counted, as in the 2s bands of N, O and F, is left out, so its count can be short.", "Energies are from the Fermi level, and states are counted down to −12 eV, or −17 for Rb 4p and Hg 5d. A shell may have gaps between its marks, so its centre is a mean and needn't be a level. Weight in a distant band can pull a mark far out, and the centre too.", "Densities of states are of both spins, and are converged to about 5%, except beside narrow peaks and in dips. Those at the Fermi level are averaged over about 0.1 eV, so beside a steep edge they take in its tail.", "The empty d shell of Rb isn't projected on, though those of Ca, Sr and Ba are. So the other atoms' figures take in part of that weight, and can read up to about a fifth higher than they would beside one of those three.", "These states are calculated without spin–orbit coupling, which would split Hg 5d and Rb 4p."], "caution": "Some of these results are doubtful; see the notes after them.", "values": {"filled_shells": {"Rb 4p": {"electrons_per_atom": 6.0, "centre_eV": -12.74, "lower_mark_eV": -13.2, "upper_mark_eV": -12.3}, "Hg 5d": {"electrons_per_atom": 10.0, "centre_eV": -7.56, "lower_mark_eV": -8.1, "upper_mark_eV": -7.1}, "O 2p": {"electrons_per_atom": 5.4, "centre_eV": -1.61, "lower_mark_eV": -1.8, "upper_mark_eV": -1.5}}, "states_at_the_fermi_level_per_eV_per_atom": 0.27, "mean_states_per_eV_per_atom_in_ranges_from_the_fermi_level": {"−1.5 to 0 eV": 0.26, "−0.3 to 0 eV": 0.41, "0 to 0.3 eV": 0.33, "0 to 1.5 eV": 0.49}, "shares_at_the_fermi_level_percent": {"O 2p": 3, "the rest": 96}, "states_at_the_fermi_level_per_eV_per_atom_of_its_element": {"Hg 5d": 0.002, "O 2p": 0.063}}, "structure": {"cell": {"a": 17.376, "b": 4.268, "c": 7.291, "beta": 90.63}, "sites": [["Rb", "4i", 0.1459, 0, 0.8781], ["Rb", "4i", 0.4591, 0, 0.7677], ["Hg", "4i", 0.2146, 0, 0.3874], ["O", "2a", 0, 0, 0]], "relaxed_in": "r²SCAN", "starting_structure": "a calculated one from the Alexandria database"}, "ground_state": {"method": "r²SCAN", "program": "our DFT code", "energy_above_hull_meV_per_atom": 36, "magnetic_order": "none"}, "notes_on_the_results": {"notes": ["Within 1.5 eV of the Fermi level the density of states, per eV and atom and averaged over about 0.1 eV, is highest (1.51) at the lower end of that range. Unaveraged, it is under 0.002, as in a gap or a very light band, from about −1.40 to −1.00 eV.", "The rest of the states lies in shells that aren't named, such as most elements' outer s, or in no orbital, as between the atoms. At the Fermi level it is so large that the named shells are a poor description. Most metals' empty p shells aren't projected on, so their neighbours' counts and shares take in part of that weight."]}, "run_times": {"this_property": ["Our DFT code, r²SCAN single point with density of states (7 atoms, 405 k-points, 2,304-point k-mesh for the density of states): 38 s on 16 vCPUs (AMD EPYC)."]}}